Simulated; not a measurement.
{"formula": "CsAuF4", "space_group": "Immm", "property": "effective masses", "method": {"name": "r²SCAN without spin–orbit coupling or phonons, as the bare bands' conductivity masses, averaged over each edge's carriers at 300 K", "program": "The DFT code and BoltzTraP2 26.3.1"}, "notes": ["A carrier's mass is the harmonic mean over directions.", "The distance to the next band is the least at one k-point, among the states within 0.1 eV of the edge.", "Spin–orbit coupling on its heavy atoms can change the masses markedly.", "Values are capped at 50 mₑ. A heavier mass is only rough, and the interpolation's noise can make it far too light.", "Coordinates of k are in the reciprocal axes of the conventional cell.", "The remaining notes are on the crystal's structure and ground state.", "In our tests on compounds of Rh, Ir, Pd, Pt or Au with oxygen or a halogen, the gap in r²SCAN was typically 30 to 50% narrower than HSE06's, which may itself be too wide.", "With spin–orbit coupling a gap in r²SCAN is usually too narrow, so it needn't be nearer the real one than the gap without."], "caution": "Some of these results are doubtful; see the notes after them.", "values": {"electron_mass_mₑ": 3.8, "electron_masses_by_direction_mₑ": {"along b": 1.3, "along a": 44, "along c": "over 50"}, "electron_density_of_states_mass_mₑ": 10, "effective_density_of_conduction_states_at_300_K_per_cm3": 8e+20, "conduction_bottom_at": "zone-boundary point k = (0.5, 0, 0.5)", "distance_to_the_next_conduction_band_eV": 0.07, "hole_mass_mₑ": 2.9, "hole_masses_by_direction_mₑ": {"along b": 1.8, "along a": 2.1, "along c": "over 50"}, "hole_density_of_states_mass_mₑ": 5.4, "effective_density_of_valence_states_at_300_K_per_cm3": 3.1e+20, "valence_top_at": "zone-boundary point k = (0.5, 0.5, 0.5)", "distance_to_the_next_valence_band_eV": 0.12}, "structure": {"cell": {"a": 5.384, "b": 6.64, "c": 12.676}, "sites": [["Cs", "4i", 0, 0, 0.2162], ["Au", "2b", 0, 0.5, 0.5], ["Au", "2d", 0.5, 0, 0.5], ["F", "4g", 0, 0.2095, 0], ["F", "4j", 0.5, 0, 0.3472], ["F", "8l", 0, 0.2983, 0.3899]], "relaxed_in": "r²SCAN", "starting_structure": "a calculated one from the Materials Project"}, "ground_state": {"method": "r²SCAN", "program": "dft", "energy_above_hull_meV_per_atom": 0, "magnetic_order": "none"}, "notes_on_the_results": {"notes": ["Electrons, whose edge lies at the zone-boundary point k = (0.5, 0, 0.5): 1.30 mₑ along b, 44.1 along a and 270 along c, with a harmonic mean of 3.77. Their density-of-states mass, with all bands and valleys, is 10.0 mₑ. At the edge's own wavevector, the next band lies 0.18 eV higher. Among the states within 0.1 eV of the edge, that vertical distance falls to about 0.07 eV.", "Holes, whose edge lies at the zone-boundary point k = (0.5, 0.5, 0.5): 1.84 mₑ along b, 2.11 along a and over 5000 along c, with a harmonic mean of 2.95. Their density-of-states mass, with all bands and valleys, is 5.40 mₑ. At the edge's own wavevector, the next band lies 0.20 eV lower. Among the states within 0.1 eV of the edge, that vertical distance falls to about 0.12 eV."], "on_the_method": {"known_error": "We have no test on bands as narrow as its electrons', whose masses depend strongly on the functional, and whose real carriers often hop as small polarons."}}, "run_times": {"this_property": ["r²SCAN single point with band energies, 2 runs (12 atoms, 48 k-points): 8 s (bands at 1 k-point) and 16 s (bands at 48 k-points) on 4 vCPUs (AMD EPYC).", "r²SCAN single point with band energies, 4 runs (12 atoms, 48 k-points): from 15 s (bands at 283 k-points) to 17 s (bands at 320 k-points) on 16 vCPUs (AMD EPYC), summing to 65 s.", "BoltzTraP2, band interpolation and Boltzmann transport (12 atoms, 8 bands, 544 irreducible k-points): 7 s on 4 vCPUs (AMD EPYC).", "Together these used 19 vCPU-minutes."]}}